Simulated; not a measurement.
{"property": "local vibrational modes of a defect", "host": "bulk 2H-MoS₂", "formula": "MoS2", "defect": "O on a site of S paired with W on a site of Mo", "symbol": "O_S–W_Mo", "charge": "0", "space_group_of_the_host": "P6_3/mmc", "series": ["Local modes of O on a site of S paired with another defect, in bulk 2H-MoS₂", "Local modes of O_S–W_Mo in bulk 2H-MoS₂, by charge", "Local modes of O_S–W_Mo(0) across hosts"], "method": "Every value is calculated by DFT, and not measured, in the plane-wave PAW program VASP 6.6.1, and is in the meta-GGA r²SCAN unless it's under another method's name. The cell has 72 sites, on the measured lattice (Physical Review B 65, 0921051, 2002), with one mean-value k-point, a cutoff of 500 eV and the PAW files Mo_sv_GW, O_GW_new, S_GW and W_sv_GW. Each run began with a rough one in PBEsol. The form and spin that it starts from were the lowest at this charge in HSE06, in a search of many sites, shapes and spins in our DFT code, on an earlier build, in which this charge is stable for some Fermi levels. That leaves out states whose carrier spreads into the host's bands. Such a search misses a lower form in about 4% of cases. r²SCAN relaxed that start, and moved the light atom (O#1) by ±0.02 Å along three axes. The other force constants began as the perfect supercell's in r²SCAN, with guessed springs for new bonds. Those that a local mode needs were then calculated, by further moves along it, until at least 95% of it lay along calculated moves. That analysis is by our own code. To compare methods, the screened hybrid HSE06 and the GGAs PBEsol and RPBE were each set to relax the defect in that cell, and to move it there along the highest of those modes, up to three (only the highest of a degenerate set), allowing for a small change in their shape. As a check, r²SCAN did the same in a larger cell, of 120 sites. All keep that one lattice. Each method's own would change its values. There is no dispersion term, spin–orbit coupling, temperature or zero-point expansion of the lattice.", "lab_check": "For modes of heavier atoms, r²SCAN passed a check against 45 measured lines in semiconductors, with none in an oxide. It found no mode for one. Its harmonic values of the rest were 2.0% off on average and 9% at worst, and its changes between defects in one host were 8% off, with the right sign in 269 of the 270 that were over 3%. HSE06 was about 2% off, and PBEsol and RPBE 3 to 4% too low. Over both H and heavier atoms, 45 isotope shifts were 4.6% off. Most of the measured lines were read in abstracts, reviews and tables, and no mode in a gap of the host's bands was among them.", "known_error": "In 95 defects in oxides, nitrides and other crystals with wide gaps, a cell of about twice this size changed local modes by 0.5% on average and 2.6% at most, but for one that relaxed otherwise. A 2×2×2 k-mesh changed those of about 120 defects by 0.2% on average and 3% at most. Harder PAW files at 950 eV changed 115 defects' modes by 0.5% on average and 7% at most. Moving every atom changed three defects' by at most 0.2%. A mode near a band's edge can count as local in one cell and not in another, and one can be missed if it's weakly localised, above all in a gap, or if it lies mostly on a displaced neighbour. Under 1,000 cm⁻¹ HSE06's values, which come from its forces, are now and then rough. ", "definitions": "A local mode here lies outside the perfect crystal's phonon bands (over 1% above their top, or in a gap and 2.5% clear of them), and has at least 30% of its kinetic energy on the light atoms and their neighbours. The defect's other atoms may have modes of their own, which are given apart, and only where they were calculated and lie over 2% above the bands. The point group is that of the atoms within about 3 Å of the defect, to 0.05 Å. Modes that it makes degenerate are given as one, at their mean, since the cell's shape and its k-points can split them, and can lower the point group too. Wavenumbers are harmonic unless they're called anharmonic, and are for each element's commonest isotope. Whether a mode shows in infrared absorption or Raman scattering isn't calculated. A light atom's force constants and own wavenumbers are with every other atom held, along its three principal axes, and aren't lines of a spectrum. Its quartiles are those of the wavenumbers among which its kinetic energy along that axis is shared once all atoms move. Inside the host's bands these are rough, since they rest mostly on the perfect crystal's force constants, and are no sharp lines. A small v is a vacancy.", "structure_in_r²SCAN": {"shape": "One O lies 0.49 Å from a 3-fold site of S, with 1 W at 2.04 Å and 2 Mo at 2.08 Å. One W lies on a 6-fold site of Mo, with 1 O at 2.04 Å, 5 S at 2.39 to 2.40 Å and 2 Mo at 3.04 Å. Those two atoms are 2.04 Å apart.", "point_group": "Cs", "atoms_Å": {"O#1": "0.000 0.000 0.000", "W#2": "1.497 0.862 1.082", "Mo#3": "-0.018 -1.774 1.086", "Mo#4": "-1.547 0.871 1.084"}, "largest_force_left_eV/Å": 0.007}, "electrons_in_r²SCAN": {"net_spin_μB": 0, "least_gap_within_one_spin_at_the_k_point_eV": 1.44, "energies_of_other_net_spins_above_it_unrelaxed_eV": {"2 μB": 1.38}}, "top_of_the_host's_phonon_bands_in_r²SCAN": "476 cm⁻¹, from the force constants of a perfect cell of 120 sites. Those lack the long-range field of the longest longitudinal optical waves, which may lie higher, or in a gap. Without that field a gap among the optical bands can also close, and a mode in it then isn't listed.", "local_modes": [{"r²SCAN_wavenumber_cm⁻¹": 558, "degeneracy": 1, "lies": "17% above the host's phonon bands", "shares_of_its_kinetic_energy": {"O#1": 0.86, "Mo#3": 0.03, "Mo#4": 0.02}, "moves_for_a_longest_of_1": {"O#1": "-0.15 -0.09 -0.99", "Mo#3": "0.01 -0.04 0.05", "Mo#4": "-0.03 0.03 0.05"}, "changes_of_bonds_with_those_moves": {"O#1–W#2": 0.71, "O#1–Mo#3": 0.5, "O#1–Mo#4": 0.5}, "direction_of_O#1's_move": "10° from the c axis", "isotopes_in_r²SCAN": [{"change": "¹⁸O in place of ¹⁶O at O#1", "wavenumber_cm⁻¹": 531, "shift_cm⁻¹": -27.1}], "by_method_cm⁻¹": {"r²SCAN": 558, "HSE06": 570, "PBEsol": 545, "RPBE": 535, "r²SCAN in the larger cell": 559}, "methods'_range_as_%_of_their_mean": 6.2}, {"r²SCAN_wavenumber_cm⁻¹": 496, "degeneracy": 1, "lies": "4% above the host's phonon bands, but so near them that the longest longitudinal optical waves, which the cell lacks, may reach it", "shares_of_its_kinetic_energy": {"O#1": 0.88, "Mo#4": 0.03, "Mo#3": 0.03}, "moves_for_a_longest_of_1": {"O#1": "-0.90 -0.41 0.13", "Mo#3": "0.06 0.04 -0.03", "Mo#4": "0.07 0.02 -0.04"}, "changes_of_bonds_with_those_moves": {"O#1–W#2": 0.81, "O#1–Mo#3": -0.47, "O#1–Mo#4": -0.63}, "direction_of_O#1's_move": "83° from the c axis", "isotopes_in_r²SCAN": [{"change": "¹⁸O in place of ¹⁶O at O#1", "no_value": "It then mixes with other modes, or no longer counts as local."}], "by_method_cm⁻¹": {"r²SCAN": 496, "HSE06": 504, "PBEsol": 490, "RPBE": 478, "r²SCAN in the larger cell": 497}, "methods'_range_as_%_of_their_mean": 5.3}, {"r²SCAN_wavenumber_cm⁻¹": 483, "degeneracy": 1, "lies": "2% above the host's phonon bands, but so near them that the longest longitudinal optical waves, which the cell lacks, may reach it", "shares_of_its_kinetic_energy": {"O#1": 0.87, "Mo#3": 0.05, "Mo#4": 0.04}, "moves_for_a_longest_of_1": {"O#1": "-0.41 0.91 -0.01", "Mo#3": "0.03 -0.08 0.05", "Mo#4": "0.04 -0.07 -0.04"}, "changes_of_bonds_with_those_moves": {"O#1–Mo#3": 0.87, "O#1–Mo#4": -0.76}, "direction_of_O#1's_move": "89° from the c axis", "isotopes_in_r²SCAN": [{"change": "¹⁸O in place of ¹⁶O at O#1", "no_value": "It then mixes with other modes, or no longer counts as local."}], "by_method_cm⁻¹": {"r²SCAN": 483, "HSE06": 491, "PBEsol": 476, "RPBE": 466, "r²SCAN in the larger cell": 487}, "methods'_range_as_%_of_their_mean": 5.3}], "light_atoms_in_r²SCAN": [{"atom": "O#1", "neighbours_Å": {"W#2": 2.038, "Mo#3": 2.08, "Mo#4": 2.08}, "principal_axes": [{"axis": "0.22 0.12 0.97", "force_constant_eV/Å²": 16.6, "own_wavenumber_cm⁻¹": 531, "quartiles_cm⁻¹": [560, 560, 560]}, {"axis": "0.87 0.42 -0.25", "force_constant_eV/Å²": 13.4, "own_wavenumber_cm⁻¹": 477, "quartiles_cm⁻¹": [500, 500, 500]}, {"axis": "-0.44 0.90 -0.02", "force_constant_eV/Å²": 12.6, "own_wavenumber_cm⁻¹": 462, "quartiles_cm⁻¹": [480, 480, 480]}]}], "bonds_by_method_Å": {"O#1–W#2": {"r²SCAN": 2.038, "HSE06": 2.03, "PBEsol": 2.039, "RPBE": 2.057, "r²SCAN in the larger cell": 2.039}}, "host_crystal": {"primitive_cell_Å": ["3.1690 0.0000 0.0000", "-1.5845 2.7444 0.0000", "0.0000 0.0000 12.3240"], "supercell_matrices": {"72 sites": [[2, 4, 0], [2, -2, 0], [-1, 0, -1]]}}, "run_times": ["r²SCAN relaxation, force constants and local modes, in VASP, in the small cell (72 atoms): 2,796 s on 16 vCPUs (Intel Xeon).", "HSE06 relaxation and displacements, in VASP, in the small cell (72 atoms): 4,330 s on 32 vCPUs (AMD EPYC).", "PBEsol relaxation and displacements, in VASP, in the small cell (72 atoms): 860 s on 16 vCPUs (AMD EPYC).", "RPBE relaxation and displacements, in VASP, in the small cell (72 atoms): 926 s on 16 vCPUs (Intel Xeon).", "r²SCAN relaxation and displacements, in VASP, in the main cell (120 atoms): 3,619 s on 16 vCPUs (AMD EPYC).", "r²SCAN single point at another spin, in VASP, in the small cell (72 atoms): 365 s on 16 vCPUs (AMD EPYC)."]}